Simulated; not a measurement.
{"formula": "Cr3PtN", "space_group": "P-4m2", "property": "orbital make-up of the electronic states", "method": {"name": "r²SCAN, with Löwdin's projections of the states", "program": "our DFT code", "known_error": "In our tests on 61 crystals, our DFT code and VASP agreed within 0.05 eV on a centre and 1 point on a share nine times in ten, but another choice of orbitals often changes a share by 10 to 60% of itself, and typically moves a centre by 0.1 eV, or by 0.3 for an early metal's d and 0.7 for a metal's p."}, "notes": ["Our DFT code projects the states on free atoms' orbitals, made orthogonal by Löwdin's method, and our own script averages over energy, so counts and shares are approximate.", "A shell's centre is the mean energy of the middle 80% of its filled states, over all its element's atoms, and its marks are the means around their 10% and 90% points. Its count includes its share of the bonds, so a formally empty shell has one too.", "What a shell has below the lowest energy that is counted, as in the 2s bands of N, O and F, is left out, so its count can be short.", "Energies are from the Fermi level, and states are counted down to −12 eV. A shell may have gaps between its marks, so its centre is a mean and needn't be a level. Weight in a distant band can pull a mark far out, and the centre too.", "Densities of states are of both spins, and are converged to about 5%, except beside narrow peaks and in dips. Those at the Fermi level are averaged over about 0.1 eV, so beside a steep edge they take in its tail.", "The rest of the states lies in shells that aren't named, such as most elements' outer s, or in no orbital, as between the atoms. Most metals' empty p shells aren't projected on, so their neighbours' counts and shares take in part of that weight.", "These states are calculated without spin–orbit coupling, which would split Pt 5d.", "The remaining notes are on the crystal's structure and ground state.", "A non-collinear magnetic order, of which none was calculated, may be lower.", "r²SCAN can give a metal moments that are too large, or that the real one lacks, and can choose the wrong order.", "r²SCAN puts the magnetic metals Cr, Fe and Co too low in energy beside many of their compounds, so this crystal's energy above the hull may be too high."], "values": {"filled_shells": {"Cr 3d": {"electrons_per_atom": 4.8, "centre_eV": -2.17, "lower_mark_eV": -5.4, "upper_mark_eV": -0.5}, "Pt 5d": {"electrons_per_atom": 9.0, "centre_eV": -3.37, "lower_mark_eV": -4.6, "upper_mark_eV": -1.3}, "N 2p": {"electrons_per_atom": 4.3, "centre_eV": -5.65, "lower_mark_eV": -7.2, "upper_mark_eV": -2.4}}, "states_at_the_fermi_level_per_eV_per_atom": 0.74, "mean_states_per_eV_per_atom_in_ranges_from_the_fermi_level": {"−1.5 to 0 eV": 1.07, "−0.3 to 0 eV": 0.73, "0 to 0.3 eV": 0.58, "0 to 1.5 eV": 0.45}, "shares_at_the_fermi_level_percent": {"Cr 3d": 69, "Pt 5d": 9, "N 2p": 7, "the rest": 15}, "states_at_the_fermi_level_per_eV_per_atom_of_its_element": {"Cr 3d": 0.85, "Pt 5d": 0.32, "N 2p": 0.25}}, "structure": {"cell": {"a": 3.926, "c": 4.015}, "sites": [["Cr", "1a", 0, 0, 0], ["Cr", "2g", 0, 0.5, 0.473], ["Pt", "1b", 0.5, 0.5, 0], ["N", "1d", 0, 0, 0.5]], "relaxed_in": "r²SCAN", "starting_structure": "a calculated one from the Materials Project"}, "ground_state": {"method": "r²SCAN", "program": "our DFT code", "energy_above_hull_meV_per_atom": 18, "magnetic_order": "antiferromagnetic"}, "notes_on_the_results": {"notes": ["Within 1.5 eV of the Fermi level the density of states, per eV and atom and averaged over about 0.1 eV, is highest (1.38) at −0.85 eV. It stays above half of that from −2.38 to −0.18 eV. Within 1.5 eV of the Fermi level it is lowest (0.29) at +0.65 eV.", "The remaining notes are on the crystal's structure and ground state.", "The crystal's relaxation began in space group Pm-3m with 5 atoms in the primitive cell, and didn't keep that symmetry."]}, "run_times": {"this_property": ["Our DFT code, r²SCAN single point with density of states (10 atoms, 405 k-points, 2,312-point k-mesh for the density of states, spin-polarised): 29 s on 16 vCPUs (AMD EPYC)."]}}